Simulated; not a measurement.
{"formula": "CuGaS2", "space_group": "I-42d", "property": "a first look at the mean thermal expansion and, from orthorhombic up, each axis's", "method": {"name": "quasi-harmonic phonons in a learned potential, starting from the crystal as relaxed in r²SCAN", "program": "the learned potential PET-OMat", "settings": {"potential": "PET-OMat"}, "run_in": "PET-OMat", "by_quantity": ["bulk modulus: PET-OMat, Reuss's bound at 300 K, on a structure that the potential relaxed and DFT didn't", "Grüneisen parameter: PET-OMat, quasi-harmonic to first order, on a structure that the potential relaxed and DFT didn't, at 300 K", "heat capacity: PET-OMat, quasi-harmonic to first order, at constant pressure, on a structure that the potential relaxed and DFT didn't, at 300 K", "linear thermal expansion: PET-OMat, quasi-harmonic to first order, on a structure that the potential relaxed and DFT didn't, at 300 K; a mean over directions", "mean linear thermal expansion: PET-OMat, quasi-harmonic to first order, on a structure that the potential relaxed and DFT didn't; a mean over directions"], "in_general": "The potential, not DFT, relaxes the crystal, whose phonons are calculated with it pulled and pushed. Grüneisen's relation gives the expansion, at the volume of 0 K. A potential's phonons can change erratically with strain. Which axis expands most is often wrong. The potential gives the forces and stresses. Our own scripts relax the crystal and take its compliance and force constants by finite differences, phonopy interpolates those, and the scripts sum over the modes.", "caveats": ["This first-order formula was chosen here over the full quasi-harmonic one because it matched measured expansions better, and this crystal may have been among those compared."]}, "caution": "Some of these results are doubtful; see the notes after them.", "values": {"mean_linear_thermal_expansion_at_300_K_by_a_learned_potential_in_10⁻⁶/K": 10.6, "mean_linear_thermal_expansion_from_300_to_1000_K_by_a_learned_potential_in_10⁻⁶/K": 11.6, "mean_Grüneisen_parameter_at_300_K_by_a_learned_potential": 1.23, "thermal_pressure_coefficient_at_300_K_by_a_learned_potential_in_MPa/K": 2.42, "Reuss_bulk_modulus_at_300_K_by_a_learned_potential_in_GPa": "76.2 (and 75.3 at 0 K without vibrations)", "heat_capacity_at_constant_pressure_at_300_K_by_a_learned_potential_in_J/(K·mol_of_atoms)": 22.9, "thermal_expansion_along_a_at_300_K_by_a_learned_potential_in_10⁻⁶/K": 10.4, "thermal_expansion_along_b_at_300_K_by_a_learned_potential_in_10⁻⁶/K": 10.4, "thermal_expansion_along_c_at_300_K_by_a_learned_potential_in_10⁻⁶/K": 11.1}, "structure": {"cell": {"a": 5.319, "c": 10.513}, "sites": [["Cu", "4a", 0, 0, 0], ["Ga", "4b", 0, 0, 0.5], ["S", "8d", 0.2501, 0.25, 0.125]], "relaxed_in": "r²SCAN", "starting_structure": "a measured one from the Crystallography Open Database"}, "notes_on_the_results": {"notes": ["Thermal expansion, quasi-harmonic to first order, in the learned potential PET-OMat, which learned PBE. The potential itself relaxed the crystal, to 19.11 Å³ per atom, and every value here is for that structure, which DFT didn't relax. The phonons are on a dense mesh, with the crystal pulled and pushed a little. The axes are those of its cell in I-42d, with a = 5.37 and c = 10.60 Å. The values along them are very unsure: the length of our pulls alone can part two equivalent directions by 10 × 10⁻⁶/K, as it did when hcp Zr was treated as orthorhombic. It leaves out electrons, spins, defects, melting and other changes of phase, and any anharmonicity beyond the modes' shift with strain.", "At 300 K the mean linear coefficient is 10.6 × 10⁻⁶/K: 10.4 across c and 11.1 along c. The mean coefficient is 4.9 at 100 K, 9.2 at 200 K, 11.2 at 400 K, 11.5 at 500 K, 11.8 at 700 K, 11.9 at 1000 K and 12.0 at 1300 K, and averages 11.6 from 300 to 1000 K. The modes and the stiffness are kept as at 0 K, so a real crystal's coefficient usually rises further when hot.", "At 300 K the coefficient is the mean Grüneisen parameter, 1.23, times the heat capacity, 1.96 J/(K cm³), over three times the bulk modulus, 75.8 GPa by Reuss's bound, all at the volume that zero-point motion gives at 0 K. The first two multiply to the thermal pressure coefficient, by which the pressure rises at fixed volume: 2.42 MPa/K.", "The lowest third of the modes, at 82 cm⁻¹ on average and with 52% of their kinetic energy on Cu, have a Grüneisen parameter of 0.35, and add 1.1 × 10⁻⁶/K to the mean coefficient. For the middle third (207 cm⁻¹, 50% on S) those are 1.88 and 5.5, and for the highest (323 cm⁻¹, 82% on S) 1.57 and 4.1.", "If the cell were held, the thermal pressure would grow by 2.40 across c and 2.44 along c, in MPa/K. The compliances that turn that into strain, at the volume of 0 K, are S₁₁ + S₁₂ = 10.8, S₁₃ = −6.35 and S₃₃ = 17.1 per TPa.", "Zero-point motion changes the static crystal's volume by +0.65%, and warming to 300 K by a further +0.58%. That takes the bulk modulus from the static crystal's 75.3 GPa to 76.2. The heat capacity at 300 K is 22.7 J/(K·mol of atoms) at constant volume, and 22.9 at constant pressure."], "on_the_method": {"caveats": ["The phonons are on a dense mesh, with the crystal pulled and pushed a little. The axes are those of its cell in I-42d, with a = 5.37 and c = 10.60 Å. The values along them are very unsure: the length of our pulls alone can part two equivalent directions by 10 × 10⁻⁶/K, as it did when hcp Zr was treated as orthorhombic. It leaves out electrons, spins, defects, melting and other changes of phase, and any anharmonicity beyond the modes' shift with strain."]}}, "run_times": {"this_calculation": ["The learned potential PET-OMat, relaxation (8 atoms): 9 s on 4 vCPUs (AMD EPYC).", "The learned potential PET-OMat, relaxation, and quasi-harmonic phonons in supercells (8-atom unit cell): 1.7 min on 4 vCPUs (AMD EPYC).", "Together these used 7.3 vCPU-minutes."]}}